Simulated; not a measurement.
{"reaction": "[Ga(H₂O)₆]³⁺ + C₇H₃NO₄²⁻ ⇌ [Ga(C₇H₃NO₄)(H₂O)₃]⁺ + 3 H₂O", "what": "Binding of C₇H₃NO₄²⁻, to give Ga(III) with 1 × dipicolinate, at a net charge of +1", "ligand": {"name": "dipicolinate", "as_a_neutral_molecule": "C₇H₅NO₄", "SMILES_without_its_movable_protons,_and_with_its_donors_numbered": "[n:1]1c(C([O-:4])=[O:5])cccc1C([O-:2])=[O:3]"}, "about": "An equilibrium in water at 25 °C and infinite dilution, of the sort that decides what wet etches, cleans and polishes dissolve and keep in solution. A complex here has one central atom, and is given in its lowest form found, with whatever number of bound waters that has. Ions and ligands are crossed to fill series, so many of these species would really precipitate, polymerise or react further, or form too slowly to be seen, and none of that is considered.", "series": ["Binding of C₇H₃NO₄²⁻, to give M(III) with 1 × dipicolinate, at a net charge of +1", "Binding of L, with a charge of −2, to give Ga(III) with 1 × L, at a net charge of +1", "Binding of C₇H₃NO₄²⁻, to give Ga(III) with n × dipicolinate, at a net charge of +3 − 2n"], "method": {"solvent": "There are two models of the water, both inside a continuum. The fuller one gives each solute 12 explicit outer waters, beyond any that are bound to its centre. The other has no outer waters. The continuum has no hydrogen bonds, and hydrates small or highly charged ions too weakly, so without outer waters a reaction that neutralises charge is often too favourable by many powers of ten.", "structures": "The learned potential OrbMol-v2, with a cheap continuum and corrections from DFT, searched the number of bound waters, the donors, the protons' places, the shape and the conformation. The lowest forms were then relaxed in B3LYP-D4 by PySCF, in C-PCM water with SMD's radii, with def2-SVP on H to F, def2-TZVP on heavier atoms (less the main groups' f functions), and diffuse functions on N, chalcogens and halogens. They were ranked by their free energy in ωB97M-V, the main method, less 8 kJ/mol for each bound water, which is our estimate of its gain from outer waters. The lowest was given outer waters, as were any close second and any likely form with one or two more bound waters, which may last only among outer ones. The lowest of those was then taken, by that method and the potential's vibrations, or by DFT's own where those were in doubt. It's used in every method. The model with no outer waters uses the form from which that cluster was begun, which needn't be its own lowest. Except under its clusters, a species is described below as it is with no outer waters.", "outer_waters": "The learned potential searched about 250 arrangements of the outer waters on that form, and B3LYP-D4 relaxed the whole of the likeliest cluster in which the solute keeps its protons and ligands. Its vibrations are from one-sided differences of DFT's forces, less the potential's estimate of their anharmonic error. A solute X has the chemical potential of X(H₂O)₁₂, less that of (H₂O)₁₂ at a twelfth of the liquid's concentration. One minimum so stands for the liquid's many arrangements. Bound waters may come off as it relaxes, which leaves more than 12 outer ones, and those further ones are subtracted at water's own chemical potential. The solute's conformation isn't searched again among the waters, so it may keep an inner hydrogen bond that they would really open. A free ligand, or an ion with only water's ligands, usually has the mean of two or three independent searches. Any CCSD(T) value with outer waters is ωB97M-V's, plus what CCSD(T) changes in the reaction without them, in which each proton is for this counted as H₃O⁺ less H₂O. There is none if a species has another form among the waters.", "free_energies": "All methods share the terms for nuclear motion: a rigid rotor with B3LYP-D4's unscaled harmonic vibrations, from differences of its forces, with Grimme's free-rotor entropy for modes under about 100 cm⁻¹. Small imaginary wavenumbers, which waters' nearly free turns often give, count as real. The terms include the spin's multiplicity and the symmetry number, which for a complex and its clusters is that of its donors on the nearest ideal polyhedron, halved if it's chiral and its ligand isn't. A linear complex has the whole molecule's, if that is larger. Other forms, conformers and orbital degeneracy aren't counted. Solutes are at 1 mol/L, and water is the pure liquid.", "energies": "Final energies are single points by PySCF, in the def2-TZVPD basis with density fitting, in SMD's continuum of water at 25 °C, with SMD18's radii for Br and I and at least 2 Å for each metal. Elements past Kr have def2's scalar-relativistic core potentials, and there is no other relativity, no spin–orbit coupling and no counterpoise correction. The second continuum is C-PCM, with 1.2 times the van der Waals radii (1.32 Å for H, and at least 2.4 Å for metals) and no surface tensions. The values in a vacuum are on the same structures. There most ions with two or more negative charges don't bind their last electrons, which only the basis holds in.", "water": "With outer waters, a water molecule's chemical potential is the step from (H₂O)₁₂ to (H₂O)₁₃, by the means of about 16 searches of each. Without them, it's that of one molecule in the continuum, at 55.34 mol/L.", "properties": "Charges, spins and Wiberg's bond orders are of ωB97M-V's orbitals in SMD, in intrinsic atomic orbitals that are built on the free atoms' Hartree–Fock orbitals. The frontier levels are that calculation's too, where the lowest empty one is often a diffuse state, and the dipole is about the centre of mass.", "tests": "Of 464 species that were searched again with twice the starts, 13 came out over 14 kJ/mol lower with outer waters, which is 2.5 powers of ten in a constant, and 13 as much higher. The largest fall was 25 kJ/mol. Of 925 searches of outer waters on ions that had several, 1 ended over 25 kJ/mol above their middle one, or the lower of two. Such a stray is left out, but wouldn't be noticed in a complex with a ligand, which nearly always has only one. In 189 reactions with no outer waters, ωB97M-V/def2-QZVPPD was 2.9 kJ/mol from the main method on average (4.2% of their free energies' mean size). In 189 reactions with no outer waters, ωB97M-V by Psi4 was 0.9 kJ/mol from the main method on average (1.3% of their free energies' mean size).", "runs": "The runs below include those on rival forms, whose warnings needn't apply to the forms that are used."}, "doubts": ["Some of these results are doubtful; see the notes after them."], "results": [{"model": "with 12 outer waters", "equation": "[Ga(H₂O)₆]³⁺ + C₇H₃NO₄²⁻ ⇌ [Ga(C₇H₃NO₄)(H₂O)₃]⁺ + 3 H₂O", "known_error": "Against 553 binding constants that were measured, or follow from measured constants, ωB97M-V's values with 12 outer waters were 2.5 powers of ten off on average (50% of their mean size), with a mean error of +1.8. The other methods' average misses were: PBE0-D3(BJ) 3.3, r²SCAN-D4 2.9, CCSD(T) 2.5 (on 131). Between like-charged cases that differ only in the ion or the ligand, the 2741 changes were off by 67% of their measured mean size, and 92% of the 1754 of a power of ten or more had the right sign. Within one oxidation state, the 2708 changes were off by 67% of their measured mean size, and 92% of the 1736 of a power of ten or more had the right sign. The check of ωB97M-V, whose marks were 2 powers of ten, 50% and 85%, was missed. For the 80 with a ligand that we class, like this one, as binding by three or more donors, the mean error was +6.2, with a standard deviation of 4.0. For the 22 with this case's charges, the mean error was +1.6, with a standard deviation of 1.7. For the 7 with this ion, the mean error was +3.3, with a standard deviation of 3.2. For the 3 with this ligand, the mean error was +4.0.", "scatter": "Independent searches of one solute's outer waters scatter by about 6 kJ/mol, which here is a standard deviation of about 1.3 in the value.", "log₁₀ K of binding": {"ωB97M-V": 13.5, "PBE0-D3(BJ)": 16.8, "r²SCAN-D4": 14.7}, "agreement": "The 3 methods agree in sign, and span 3.3, or 24% of ωB97M-V's value. They share the structures and the model of the water, whose errors aren't in that spread."}, {"model": "with no outer waters", "equation": "[Ga(H₂O)₆]³⁺ + C₇H₃NO₄²⁻ ⇌ [Ga(C₇H₃NO₄)(H₂O)₃]⁺ + 3 H₂O", "known_error": "Against 553 binding constants that were measured, or follow from measured constants, ωB97M-V's values with no outer waters were 9.3 powers of ten off on average (185% of their mean size), with a mean error of +9.3. The other methods' average misses were: PBE0-D3(BJ) 10.0, r²SCAN-D4 10.1, LC-ωPBE-D3(BJ) 10.4, CCSD(T) 9.1 (on 188). Between like-charged cases that differ only in the ion or the ligand, the 2741 changes were off by 121% of their measured mean size, and 93% of the 1754 of a power of ten or more had the right sign. Within one oxidation state, the 2708 changes were off by 120% of their measured mean size, and 93% of the 1736 of a power of ten or more had the right sign. The check of ωB97M-V, whose marks were 2 powers of ten, 50% and 85%, was missed. For the 80 with a ligand that we class, like this one, as binding by three or more donors, the mean error was +16.8, with a standard deviation of 9.9. For the 22 with this case's charges, the mean error was +14.4, with a standard deviation of 6.3. For the 7 with this ion, the mean error was +16.2, with a standard deviation of 8.6. For the 3 with this ligand, the mean error was +11.6.", "log₁₀ K of binding": {"ωB97M-V": 29.9, "PBE0-D3(BJ)": 31.0, "r²SCAN-D4": 30.1, "LC-ωPBE-D3(BJ)": 31.8}, "agreement": "The 4 methods agree in sign, and span 1.9, or 6% of ωB97M-V's value. They share the structures and the model of the water, whose errors aren't in that spread.", "in_another_continuum": {"ωB97M-V in C-PCM": 44.2}}], "free_energy's_parts_kJ_per_mol": {"ωB97M-V energy in a vacuum": -2426.3, "ωB97M-V SMD solvation": 2295.9, "B3LYP-D4 nuclear motion, with spin and symmetry": -40.1, "total with no outer waters": -170.5, "ωB97M-V change to the model with outer waters": 93.3, "total with 12 outer waters": -77.2}, "species": [{"species": "[Ga(H₂O)₆]³⁺", "spin": "singlet", "coordination_number": 6, "shape": "octahedral", "bonds_to_the_centre": [{"donor": "H₂O", "B3LYP-D4_lengths_Å": [1.991, 1.992, 1.993, 1.997, 1.997, 1.997], "ωB97M-V_bond_orders": [0.4, 0.4, 0.4, 0.41, 0.41, 0.41]}], "ωB97M-V_charges_e": {"Ga": 1.45, "H₂O, on average": 0.26}, "most_positive_proton": {"on": "O", "ωB97M-V_charge_e": 0.459, "B3LYP-D4_bond_length_Å": 0.974}, "ωB97M-V_levels_eV": {"highest filled": -13.334, "lowest empty": 0.024}, "ωB97M-V_dipole_D": 5.44, "ωB97M-V_SMD_solvation_energy_kJ_per_mol": -2002.0, "B3LYP-D4_zero_point_energy_kJ_per_mol": 399.4, "symmetry_number": 24, "searched": {"relaxations by the learned potential": 264, "constitutions ranked by DFT": 7, "forms that DFT began to relax": 4}, "its_clusters_with_outer_waters": [{"hydrogen_bonds_given_to_the_outer_waters": 12, "hydrogen_bonds_taken_from_them": 1, "ωB97M-V_charge_on_them_e": 1.03, "B3LYP-D4_bonds_to_the_centre_Å": {"H₂O": [1.981, 1.985, 1.989, 1.994, 2.031, 2.034]}, "ωB97M-V_chemical_potential_less_that_with_no_outer_waters_kJ_per_mol": -91.6}, {"hydrogen_bonds_given_to_the_outer_waters": 12, "hydrogen_bonds_taken_from_them": 2, "ωB97M-V_charge_on_them_e": 1.04, "B3LYP-D4_bonds_to_the_centre_Å": {"H₂O": [1.981, 1.982, 1.991, 1.997, 2.013, 2.026]}, "ωB97M-V_chemical_potential_less_that_with_no_outer_waters_kJ_per_mol": -92.7}, {"hydrogen_bonds_given_to_the_outer_waters": 12, "hydrogen_bonds_taken_from_them": 1, "ωB97M-V_charge_on_them_e": 1.04, "B3LYP-D4_bonds_to_the_centre_Å": {"H₂O": [1.988, 1.988, 1.991, 1.993, 2.008, 2.031]}, "ωB97M-V_chemical_potential_less_that_with_no_outer_waters_kJ_per_mol": -103.5}]}, {"species": "C₇H₃NO₄²⁻", "spin": "singlet", "ωB97M-V_most_negative_donor's_charge_e": -0.77, "ωB97M-V_levels_eV": {"highest filled": -9.342, "lowest empty": 0.897}, "ωB97M-V_dipole_D": 13.99, "ωB97M-V_SMD_solvation_energy_kJ_per_mol": -827.9, "B3LYP-D4_zero_point_energy_kJ_per_mol": 243.1, "symmetry_number": 2, "searched": {"relaxations by the learned potential": 220, "constitutions ranked by DFT": 1, "forms that DFT began to relax": 4}, "its_clusters_with_outer_waters": [{"hydrogen_bonds_given_to_the_outer_waters": 0, "hydrogen_bonds_taken_from_them": 9, "ωB97M-V_charge_on_them_e": -0.62, "ωB97M-V_chemical_potential_less_that_with_no_outer_waters_kJ_per_mol": -27.3}, {"hydrogen_bonds_given_to_the_outer_waters": 0, "hydrogen_bonds_taken_from_them": 9, "ωB97M-V_charge_on_them_e": -0.6, "ωB97M-V_chemical_potential_less_that_with_no_outer_waters_kJ_per_mol": -18.4}, {"hydrogen_bonds_given_to_the_outer_waters": 0, "hydrogen_bonds_taken_from_them": 10, "ωB97M-V_charge_on_them_e": -0.66, "ωB97M-V_chemical_potential_less_that_with_no_outer_waters_kJ_per_mol": -28.1}]}, {"species": "[Ga(C₇H₃NO₄)(H₂O)₃]⁺", "spin": "singlet", "coordination_number": 6, "shape": "octahedral", "opposite_each_other": ["H₂O and H₂O", "H₂O and ring N of C₇H₃NO₄", "carboxyl O of C₇H₃NO₄ and carboxyl O of C₇H₃NO₄"], "bonds_to_the_centre": [{"donor": "ring N of C₇H₃NO₄", "B3LYP-D4_lengths_Å": [1.979], "ωB97M-V_bond_orders": [0.4]}, {"donor": "carboxyl O of C₇H₃NO₄", "B3LYP-D4_lengths_Å": [1.992, 1.995], "ωB97M-V_bond_orders": [0.43, 0.43]}, {"donor": "H₂O", "B3LYP-D4_lengths_Å": [1.986, 2.042, 2.042], "ωB97M-V_bond_orders": [0.42, 0.37, 0.37]}], "ωB97M-V_charges_e": {"Ga": 1.36, "C₇H₃NO₄": -1.1, "H₂O, on average": 0.24}, "most_positive_proton": {"on": "O", "ωB97M-V_charge_e": 0.458, "B3LYP-D4_bond_length_Å": 0.974}, "ωB97M-V_levels_eV": {"highest filled": -10.423, "lowest empty": -0.214}, "ωB97M-V_dipole_D": 11.41, "ωB97M-V_SMD_solvation_energy_kJ_per_mol": -441.6, "B3LYP-D4_zero_point_energy_kJ_per_mol": 453.9, "symmetry_number": 2, "searched": {"relaxations by the learned potential": 264, "constitutions ranked by DFT": 29, "forms that DFT began to relax": 9}, "B3LYP-D4_harmonic_wavenumbers_cm⁻¹": "50 82 88 94 144 149 154 160 175 177 190 212 224 236 248 283 286 303 335 389 410 414 450 468 474 487 487 502 571 600 697 703 705 722 757 780 794 815 836 873 930 973 1050 1057 1102 1152 1197 1213 1290 1348 1413 1464 1507 1575 1585 1604 1648 1655 1693 1704 3214 3234 3236 3708 3719 3720 3780 3792 3793", "B3LYP-D4_atoms_Å": "Ga 0.000 0.000 0.000; N 0.068 0.228 -1.965; C -0.518 1.305 -2.475; C -1.145 2.174 -1.395; O -1.732 3.213 -1.684; O -0.996 1.714 -0.188; C -0.495 1.503 -3.854; C 0.155 0.538 -4.639; C 0.760 -0.585 -4.056; C 0.692 -0.708 -2.669; C 1.251 -1.809 -1.779; O 1.018 -1.638 -0.512; O 1.863 -2.759 -2.261; H -0.968 2.377 -4.301; H 0.190 0.664 -5.723; H 1.266 -1.338 -4.660; O -1.755 -1.041 -0.082; O -0.086 -0.207 1.974; O 1.742 1.028 0.281; H -1.704 -1.985 0.152; H -2.506 -0.671 0.413; H -0.594 -0.963 2.319; H 0.756 -0.179 2.464; H 2.494 0.519 0.633; H 1.680 1.838 0.817", "its_clusters_with_outer_waters": [{"hydrogen_bonds_given_to_the_outer_waters": 6, "hydrogen_bonds_taken_from_them": 5, "ωB97M-V_charge_on_them_e": 0.32, "B3LYP-D4_bonds_to_the_centre_Å": {"ring N of C₇H₃NO₄": [2.013], "carboxyl O of C₇H₃NO₄": [2.024, 2.038], "H₂O": [1.954, 1.994, 1.994]}, "ωB97M-V_chemical_potential_less_that_with_no_outer_waters_kJ_per_mol": -54.3}], "the_first_cluster's_B3LYP-D4_atoms_Å": "Ga 0.000 0.000 0.000; N 0.144 0.608 -1.913; C -0.039 1.897 -2.177; C -0.334 2.697 -0.923; O -0.553 3.913 -0.983; O -0.329 2.005 0.164; C 0.069 2.357 -3.488; C 0.379 1.420 -4.484; C 0.583 0.072 -4.164; C 0.453 -0.304 -2.828; C 0.655 -1.678 -2.220; O 0.413 -1.737 -0.953; O 1.047 -2.628 -2.905; H -0.080 3.410 -3.725; H 0.470 1.748 -5.522; H 0.838 -0.664 -4.927; O -1.957 -0.334 -0.188; O -0.085 -0.636 1.845; O 1.961 0.282 0.229; H -2.230 -1.275 0.043; H -2.543 0.262 0.373; H -0.975 -0.708 2.297; H 0.515 -0.200 2.518; H 2.487 -0.550 0.426; H 2.233 1.000 0.874; O 2.598 2.154 1.988; H 2.105 1.745 2.739; H 2.122 2.973 1.783; O -2.660 -2.802 0.452; H -1.810 -3.297 0.565; H -3.071 -2.796 1.330; O -0.180 -3.975 0.514; H 0.163 -3.227 -0.026; H 0.249 -3.874 1.377; O -1.217 1.584 4.543; H -1.416 2.227 3.812; H -1.437 2.028 5.375; O 3.353 -1.927 0.650; H 3.095 -2.670 0.047; H 3.227 -2.275 1.546; O -1.584 5.466 1.095; H -0.895 6.071 1.410; H -1.164 4.961 0.362; O 1.197 0.650 3.776; H 0.383 1.019 4.207; H 1.668 0.147 4.458; O -2.301 -0.605 3.318; H -2.537 -1.371 3.862; H -1.996 0.100 3.940; O -3.521 1.050 1.443; H -3.022 1.852 1.723; H -3.342 0.414 2.168; O -0.737 5.899 -2.957; H -0.636 5.165 -2.315; H 0.081 6.411 -2.871; O 2.677 -4.027 -1.035; H 2.108 -3.643 -1.738; H 2.060 -4.554 -0.502; O -1.718 2.985 2.308; H -1.765 3.945 2.095; H -1.119 2.634 1.609"}], "notes_on_the_results": {"doubts": ["C₇H₃NO₄²⁻: In a cluster with outer waters: It has an imaginary wavenumber of 101i cm⁻¹, which was counted as real, so it may not be a minimum."]}, "run_times": ["a search by a learned potential (OrbMol-v2, with a cheap continuum), with single points by B3LYP-D4 in C-PCM water in PySCF, 2 runs (3 to 22 atoms): 18 to 231 s each on 8 vCPUs (AMD EPYC).", "relaxation of the likeliest forms by B3LYP-D4 in C-PCM water, in PySCF, 2 runs (15 to 19 atoms): 287 to 333 s each on 8 vCPUs (AMD EPYC).", "a search by a learned potential (OrbMol-v2, with a cheap continuum), with single points and forces by B3LYP-D4 in C-PCM water in PySCF (22 atoms): 124 s on 8 vCPUs (Intel Xeon).", "relaxation of the likeliest forms by B3LYP-D4 in C-PCM water, in PySCF (3 atoms): 17 s on 4 vCPUs (AMD EPYC).", "vibrations by B3LYP-D4 in C-PCM water, in PySCF (3 atoms): 5 s on 4 vCPUs (AMD EPYC).", "def2-TZVPD single points in PySCF, in four functionals in SMD water, and in ωB97M-V also in C-PCM and a vacuum, 6 runs (3 to 19 atoms): 11 to 355 s each on 4 vCPUs (AMD EPYC, Intel Xeon).", "vibrations by B3LYP-D4 in C-PCM water, in PySCF, 3 runs (15 to 25 atoms): 166 to 1,114 s each on 16 vCPUs (AMD EPYC, Intel Xeon).", "a search of outer waters by a learned potential (OrbMol-v2, with a cheap continuum), 7 runs (51 to 61 atoms): 582 to 1,561 s each on 32 vCPUs (AMD EPYC, Intel Xeon).", "relaxation with outer waters by B3LYP-D4 in C-PCM water, in PySCF, 6 runs (51 to 55 atoms): 709 to 1,567 s each on 16 vCPUs (AMD EPYC, Intel Xeon).", "vibrations with outer waters by B3LYP-D4 in C-PCM water, in PySCF, 16 runs (51 to 61 atoms): 1,542 to 2,888 s each on 32 vCPUs (AMD EPYC, Intel Xeon).", "def2-TZVPD single points in PySCF, in three functionals in SMD water, 3 runs (55 atoms): 912 to 1,044 s each on 16 vCPUs (AMD EPYC).", "a search by a learned potential (OrbMol-v2, with a cheap continuum), with single points by B3LYP-D4 in C-PCM water in PySCF (15 atoms): 181 s on 16 vCPUs (AMD EPYC).", "def2-TZVPD single points in PySCF, in three functionals in SMD water, 4 runs (51 to 61 atoms): 611 to 1,494 s each on 32 vCPUs (AMD EPYC).", "a search by a learned potential (OrbMol-v2, with a cheap continuum), with single points and forces by B3LYP-D4 in C-PCM water in PySCF (31 atoms): 1,139 s on 16 vCPUs (AMD EPYC).", "relaxation of the likeliest forms by B3LYP-D4 in C-PCM water, in PySCF (31 atoms): 1,285 s on 16 vCPUs (AMD EPYC).", "def2-TZVPD single points in PySCF, in four functionals in SMD water, and in ωB97M-V also in C-PCM and a vacuum, 3 runs (25 to 28 atoms): 755 to 1,368 s each on 8 vCPUs (AMD EPYC).", "relaxation with outer waters by B3LYP-D4 in C-PCM water, in PySCF (61 atoms): 1,010 s on 32 vCPUs (AMD EPYC)."]}